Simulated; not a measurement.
{"material": "amorphous Si₄₇C₂₄H₂₀N₉ at 2.369 g/cm³", "family": "covalent amorphous films", "design": {"base": "Si", "second": "C", "second_percent": 24, "third": "H", "third_percent": 20, "fourth": "N", "fourth_percent": 9, "packing": 97}, "nominal_atomic_percent": {"C": 24.0, "H": 20.0, "N": 9.0, "Si": 47.0}, "method": "One cell of this glass, which learned potentials quenched from the melt and DFT then relaxed. One cell's values scatter about the glass's. Springs hindered gas molecules from forming while it was hot, and where there is Si they also hinder any O from bonding to C or H. The density is an input. So fast a quench leaves far more dangling bonds than a real film has, and the composition may really crystallise or unmix. VASP then calculated the cells in r²SCAN+rVV10 at one k-point, without spin. A cell counts as relaxed if no force is over 0.15 eV/Å. A learned potential proposes how the ions follow a strain or a field, and directions in which it slides are pinned. That can leave one cell's modulus a fifth too high. The moduli are Voigt's averages, an upper bound. Neighbours are counted within 0.4 Å of the sum of their covalent radii but not across four-membered rings, and their means are over the atoms other than hydrogen. The mean bond length averages each kind of bond's median, and leaves out bonds to hydrogen. The formation energy is from the elements' crystals and molecules, whose runs had their own cutoff and k-meshes, with no correction. The electrons' responses are plain r²SCAN's. The spectrum is of independent electrons on a finer mesh, with the empty bands raised by HSE06's shift. The index is at 633 nm, from ε∞ in a finite field, with that spectrum's dispersion. A defect's absorption can pull a cell's index below √ε∞.", "check_against_measurements": {"summary": "Against measurements on deposited films, at their measured densities, this method's mean error, and its root-mean-square error in a change, were: Young's modulus 15% high and 31% (9 cases, and 4 with no value); index 31% high and 76% (10 cases, and 7 with no value); dielectric constant κ 4% low and 23% (13 cases, and 1 with no value). Over amorphous materials of all sorts, they were 1% high and 2% for 50 bond lengths, and 1% high and 13% for 53 coordination numbers. The index did no better than predicting no change. No formation energy or thermal conductivity was compared.", "properties": {"Young's modulus": {"bar": "missed, with an error in a change of 31%, against a bar of 22% and 143% for predicting no change", "least_change_taken_as_resolved": "37%"}, "dielectric constant κ": {"bar": "missed, with an error in a change of 23%, against a bar of 15% and 40% for predicting no change", "least_change_taken_as_resolved": "27%"}, "mean bond length": {"bar": "missed, with an error in a change of 2.7% among films, against a bar of 2% and 22% for predicting no change", "least_change_taken_as_resolved": "4%"}, "mean coordination number": {"bar": "missed, with an error in a change of 13% (15% among films), against a bar of 10% and 69% for predicting no change", "least_change_taken_as_resolved": "17%"}}, "failed": {"refractive index": "an error in a change of 76%, against a bar of 3.5% and 18% for predicting no change"}}, "atoms_in_the_cell": {"C": 28, "H": 23, "N": 11, "Si": 55}, "density_g_per_cm3": 2.369, "youngs_modulus_gpa": 154.235, "mean_coordination": 3.84, "mean_bond_length_angstrom": 1.948, "formation_energy_ev_per_atom": -0.056, "pressure_gpa": -2.147, "bulk_modulus_gpa": 83.689, "shear_modulus_gpa": 64.65, "failures": [], "structure_from_the_learned_potential": {"cubic_cell_side_angstrom": 11.3, "positions_angstrom": {"C": [[3.654, 4.117, 4.094], [2.328, 3.444, 6.941], [1.852, 9.63, 2.162], [2.2, 6.462, 2.029], [10.441, 2.842, 7.945], [5.278, 5.487, 2.026], [0.405, 11.222, 4.136], [9.952, 1.952, 2.761], [2.557, 0.587, 6.102], [10.585, 5.194, 3.549], [1.114, 2.915, 4.079], [2.046, 8.86, 5.438], [3.539, 0.561, 0.271], [10.015, 2.782, 11.107], [4.736, 5.289, 7.0], [3.117, 1.087, 3.078], [11.206, 8.155, 3.308], [0.108, 7.952, 0.062], [1.782, 6.12, 4.994], [2.846, 3.532, 1.196], [1.007, 5.088, 10.753], [6.508, 4.803, 4.408], [9.216, 3.138, 5.124], [5.003, 2.334, 5.689], [7.765, 1.443, 7.056], [8.065, 3.643, 2.269], [5.437, 2.379, 2.423], [1.523, 2.262, 9.94]], "H": [[3.691, 7.678, 7.802], [10.357, 9.892, 9.837], [0.619, 5.314, 9.748], [8.311, 9.837, 6.812], [4.912, 5.947, 10.625], [10.653, 5.554, 6.292], [2.684, 7.246, 10.758], [4.364, 9.764, 6.562], [4.302, 9.452, 10.494], [4.986, 2.506, 10.886], [6.735, 9.187, 4.635], [6.862, 9.03, 8.419], [8.412, 10.059, 11.112], [10.998, 0.252, 10.494], [5.908, 11.102, 5.831], [8.227, 6.334, 2.547], [5.928, 11.224, 10.331], [9.797, 6.639, 8.128], [7.15, 5.506, 0.101], [7.742, 7.663, 6.587], [2.255, 5.935, 8.085], [8.727, 7.776, 0.648], [6.155, 7.638, 0.498]], "N": [[10.203, 10.394, 1.687], [6.121, 3.531, 8.88], [7.542, 4.324, 7.07], [3.564, 4.206, 9.543], [4.005, 1.576, 8.607], [7.857, 0.819, 1.352], [7.364, 9.436, 2.117], [7.098, 6.355, 8.773], [7.255, 1.148, 4.112], [0.876, 1.183, 1.398], [9.931, 5.498, 0.861]], "Si": [[8.482, 10.463, 1.228], [2.408, 0.065, 1.702], [8.77, 5.895, 9.291], [7.415, 8.416, 3.543], [2.316, 3.809, 10.672], [2.004, 10.21, 8.786], [11.035, 4.227, 0.521], [4.285, 2.287, 3.912], [0.065, 9.02, 1.63], [5.832, 6.437, 3.601], [1.818, 1.127, 4.418], [9.624, 8.106, 4.379], [10.662, 0.098, 5.748], [3.173, 4.775, 7.934], [1.554, 6.696, 0.25], [3.175, 8.205, 2.44], [3.475, 4.978, 2.325], [8.888, 2.293, 1.273], [8.454, 2.296, 3.738], [7.522, 2.836, 8.113], [4.914, 10.596, 11.224], [9.141, 5.198, 2.343], [10.789, 7.925, 7.733], [9.46, 1.975, 6.582], [1.217, 2.982, 2.037], [8.043, 4.553, 5.485], [3.57, 1.934, 6.887], [9.388, 3.359, 9.335], [6.502, 0.855, 2.551], [3.911, 2.033, 1.44], [10.9, 0.46, 2.549], [5.865, 6.192, 0.413], [9.641, 9.43, 6.298], [4.712, 2.908, 9.487], [3.295, 7.447, 4.773], [6.292, 4.997, 7.993], [5.036, 4.253, 5.399], [0.198, 8.953, 9.718], [9.744, 6.956, 11.246], [0.76, 6.424, 3.36], [10.659, 3.359, 3.964], [2.104, 4.179, 5.113], [0.15, 1.557, 10.974], [0.907, 2.575, 8.081], [1.036, 0.441, 7.26], [2.824, 0.89, 9.78], [1.135, 7.405, 6.179], [6.535, 1.147, 5.764], [2.91, 10.103, 6.542], [4.649, 7.168, 6.766], [9.808, 5.937, 5.113], [6.324, 4.02, 2.635], [1.099, 9.502, 3.942], [5.654, 9.989, 2.051], [6.773, 7.733, 7.711]]}}, "structure_relaxed_by_dft": {"cubic_cell_side_angstrom": 11.3, "positions_angstrom": {"C": [[3.672, 4.083, 4.078], [2.331, 3.452, 6.934], [1.845, 9.647, 2.163], [2.246, 6.498, 2.016], [10.431, 2.824, 7.971], [5.304, 5.458, 1.986], [0.387, 11.23, 4.144], [9.955, 1.949, 2.758], [2.55, 0.596, 6.1], [10.599, 5.183, 3.542], [1.117, 2.904, 4.076], [1.862, 8.958, 5.533], [3.53, 0.567, 0.261], [9.999, 2.766, 11.111], [4.724, 5.333, 7.0], [3.134, 1.065, 3.086], [11.197, 8.149, 3.308], [0.108, 7.967, 0.066], [1.872, 6.106, 4.963], [2.844, 3.536, 1.191], [0.988, 5.1, 10.749], [6.512, 4.789, 4.404], [9.214, 3.141, 5.135], [5.003, 2.329, 5.696], [7.749, 1.46, 7.084], [8.068, 3.626, 2.269], [5.451, 2.354, 2.416], [1.513, 2.275, 9.956]], "H": [[3.61, 7.716, 7.787], [10.288, 9.854, 9.787], [0.599, 5.32, 9.74], [8.388, 9.764, 6.887], [4.915, 5.991, 10.581], [10.667, 5.592, 6.265], [2.669, 7.26, 10.688], [4.299, 9.683, 6.523], [4.338, 9.509, 10.406], [4.972, 2.506, 10.894], [6.72, 9.193, 4.651], [6.892, 9.073, 8.384], [8.398, 10.019, 11.12], [11.016, 0.22, 10.508], [5.895, 11.093, 5.853], [8.2, 6.317, 2.587], [5.948, 11.295, 10.334], [9.883, 6.664, 8.098], [7.158, 5.468, 11.296], [7.714, 7.649, 6.558], [2.238, 5.946, 8.079], [8.755, 7.796, 0.776], [6.217, 7.617, 0.469]], "N": [[10.189, 10.384, 1.708], [6.111, 3.564, 8.878], [7.539, 4.357, 7.078], [3.554, 4.22, 9.542], [3.992, 1.596, 8.614], [7.857, 0.787, 1.388], [7.338, 9.399, 2.13], [7.089, 6.409, 8.751], [7.26, 1.133, 4.136], [0.877, 1.176, 1.409], [9.909, 5.502, 0.863]], "Si": [[8.471, 10.428, 1.239], [2.416, 0.07, 1.708], [8.679, 5.906, 9.381], [7.366, 8.379, 3.562], [2.304, 3.821, 10.675], [1.987, 10.238, 8.799], [11.013, 4.225, 0.501], [4.297, 2.273, 3.911], [0.071, 9.024, 1.642], [5.78, 6.41, 3.605], [1.814, 1.114, 4.418], [9.606, 8.107, 4.368], [10.666, 0.102, 5.768], [3.168, 4.781, 7.923], [1.566, 6.712, 0.233], [3.154, 8.274, 2.514], [3.5, 4.97, 2.312], [8.878, 2.269, 1.274], [8.456, 2.288, 3.752], [7.506, 2.87, 8.11], [4.929, 10.631, 11.195], [9.127, 5.186, 2.353], [10.879, 7.876, 7.741], [9.448, 1.981, 6.597], [1.228, 2.956, 2.042], [8.042, 4.558, 5.484], [3.563, 1.94, 6.882], [9.386, 3.315, 9.349], [6.501, 0.828, 2.578], [3.913, 2.034, 1.439], [10.892, 0.454, 2.558], [5.883, 6.174, 0.379], [9.702, 9.4, 6.315], [4.711, 2.926, 9.488], [3.626, 7.24, 4.619], [6.272, 5.03, 7.981], [5.047, 4.247, 5.403], [0.184, 8.969, 9.723], [9.735, 7.001, 11.296], [0.791, 6.435, 3.352], [10.654, 3.343, 3.965], [2.124, 4.152, 5.107], [0.143, 1.546, 10.971], [0.909, 2.587, 8.09], [1.035, 0.466, 7.285], [2.811, 0.905, 9.786], [1.253, 7.392, 6.131], [6.528, 1.14, 5.788], [2.859, 10.104, 6.551], [4.615, 7.239, 6.771], [9.8, 5.939, 5.095], [6.331, 4.003, 2.634], [1.066, 9.507, 3.989], [5.629, 9.987, 2.012], [6.743, 7.779, 7.681]]}}, "run_times": ["melt and quenches on learned NEPs in LAMMPS, and an anneal on PET-MAD-S 1.6, 6 runs (117 to 119 atoms): 5,128 to 5,593 s each on 4 vCPUs (AMD EPYC).", "r²SCAN+rVV10 relaxation in VASP, 6 runs (117 to 119 atoms): 443 to 1,067 s each on 16 vCPUs (AMD EPYC, Intel Xeon).", "r²SCAN response to a field in VASP, 4 runs (117 atoms): 902 to 2,456 s each on 16 vCPUs (AMD EPYC, Intel Xeon).", "r²SCAN+rVV10 force constants in VASP, 4 runs (117 atoms): 525 to 699 s each on 16 vCPUs (AMD EPYC).", "r²SCAN+rVV10 elastic constants in VASP, 6 runs (117 to 119 atoms): 635 to 1,097 s each on 16 vCPUs (AMD EPYC, Intel Xeon).", "HSE06 levels in VASP, 4 runs (117 atoms): 107 to 167 s each on 16 vCPUs (AMD EPYC, Intel Xeon).", "r²SCAN optical spectrum in VASP, 4 runs (117 atoms): 333 to 592 s each on 16 vCPUs (AMD EPYC, Intel Xeon)."]}